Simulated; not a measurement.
{"formula": "Cu3TaTe4", "space_group": "P-43m", "property": "self-trapping of a carrier as a small polaron", "of": {"carrier": "hole"}, "method": {"name": "r²SCAN+rVV10 supercell at one k-point, searched from several distortions in PBEsol, with the carrier's self-interaction avoided by taking its energy from an orbital of the distorted, neutral cell and its forces from a run with a twentieth of it", "program": "VASP 6.6.1, with our DFT code for the permittivities", "known_error": "In 34 cases in oxides and halides, of which only three were free holes, it agreed with measurement on whether a carrier traps itself."}, "notes": ["A starting distortion around a single atom was calculated for Te and Cu, and for no other element.", "The values leave out spin–orbit coupling.", "The remaining notes are on the crystal's structure and ground state.", "r²SCAN+rVV10 puts Cu's and Ag's filled d levels too high, so such a compound's gap is typically 0.6 to 1.1 eV too narrow, and can close."], "values": {"trapping_energy_eV": 0.0}, "structure": {"cell": {"a": 5.903}, "sites": [["Cu", "3c", 0, 0.5, 0.5], ["Ta", "1b", 0.5, 0.5, 0.5], ["Te", "4e", 0.2409, 0.2409, 0.2409]], "relaxed_in": "r²SCAN+rVV10", "starting_structure": "a calculated one from the Materials Project"}, "ground_state": {"method": "r²SCAN+rVV10", "program": "our DFT code", "energy_above_hull_meV_per_atom": 0, "magnetic_order": "none"}, "notes_on_the_results": {"notes": ["The supercell has 48 atoms, and its images lie 10.2 Å apart. In that cell, at one mean-value k-point, away from Γ, VASP relaxed four starting distortions with PBEsol, in which none bound the hole, and then the likeliest of them with r²SCAN+rVV10. In r²SCAN+rVV10, at that k-point, the undistorted cell's highest filled orbital is 52% on Te and 48% on Cu, counting only what lies within spheres about the atoms.", "No self-trapped hole was found. From the likeliest starting structure it spread too far to count as localised in both functionals, even when the forces that it exerts on the atoms were artificially increased. So the trapping energy is given as 0. A large polaron, wider than the cell, isn't ruled out."]}, "run_times": {"this_property": ["Our DFT code, r²SCAN single point, 2 runs (8 atoms): 6 s (54 k-points) and 14 s (256 k-points) on 4 vCPUs.", "Our DFT code, r²SCAN single point with band energies, 2 runs (8 atoms, 54 k-points): 12 s (bands at 19 k-points) and 19 s (bands at 29 k-points) on 4 vCPUs.", "Our DFT code, r²SCAN DFPT Γ-point phonons, permittivity and Born charges with their ground state (8 atoms, 5×5×5 k-mesh, further k-points of its own for the field's response): 22 s on 16 vCPUs (AMD EPYC)."]}}